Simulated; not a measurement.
{"formula": "ScZr12In3", "space_group": "P4/mmm", "property": "plasma frequency and Fermi velocity", "method": {"name": "r²SCAN", "program": "The DFT code and BoltzTraP2 26.3.1", "known_error": "In our tests on 28 metals, its plasma frequencies missed the measured ones by 13% in the median and were mostly too high, most of all in the magnets Fe and FeSn, at 1.7 and 2.6 times the measured."}, "notes": ["BoltzTraP2 interpolated the bands from 396 irreducible k-points. The sums over the Fermi surface are at 300 K, without spin–orbit coupling. The plasma frequency is Drude's, unscreened. All electrons are taken to have one mean free path λ, which isn't calculated. Correlations that make electrons heavier are left out."], "values": {"plasma_frequency_eV": 2.56, "rms_fermi_velocity_1e5_m_per_s": 2.38, "resistivity_times_mean_free_path_1e-16_ohm_m2": 19.4, "lowest_plasma_frequency_eV": 2.28, "highest_plasma_frequency_eV": 2.69, "resistivity_times_mean_free_path_along_best_axis_1e-16_ohm_m2": 17.1, "resistivity_times_mean_free_path_along_worst_axis_1e-16_ohm_m2": 26.5}, "structure": {"cell": {"a": 4.483, "c": 18.012}, "sites": [["Sc", "1a", 0, 0, 0], ["Zr", "1c", 0.5, 0.5, 0], ["Zr", "1d", 0.5, 0.5, 0.5], ["Zr", "2h", 0.5, 0.5, 0.2546], ["Zr", "4i", 0, 0.5, 0.1275], ["Zr", "4i", 0, 0.5, 0.3766], ["In", "1b", 0, 0, 0.5], ["In", "2g", 0, 0, 0.2523]], "relaxed_in": "r²SCAN", "starting_structure": "a calculated one from the Alexandria database"}, "ground_state": {"method": "r²SCAN", "program": "dft", "energy_above_hull_meV_per_atom": 29, "magnetic_order": "none"}, "notes_on_the_results": {"notes": ["The plasma frequency is 2.69 eV in the ab plane and 2.28 along c, with a root mean square of 2.56. On their own k-mesh, these sums have 1.00 states per eV and atom at the Fermi level.", "The resistivity times λ is 17.1 × 10⁻¹⁶ Ω m² in the ab plane and 26.5 along c, with a harmonic mean of 19.4."]}, "run_times": {"this_property": ["r²SCAN single point with band energies, 7 runs (16 atoms, 144 k-points): from 16 s (bands at 40 k-points) to 58 s (bands at 320 k-points) on 16 vCPUs (AMD EPYC), summing to 4.6 min.", "BoltzTraP2, band interpolation and Boltzmann transport, 4 runs (16 atoms, 14 bands): from 2 s (40 irreducible k-points) to 4 s (396 irreducible k-points) on 4 vCPUs (Intel Xeon), summing to 13 s.", "Together these used 74 vCPU-minutes."]}}